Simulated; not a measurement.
{"formula": "MgZn7O8", "space_group": "Cm", "property": "band gap's change with temperature", "method": {"name": "the non-adiabatic theory of Allen, Heine and Cardona, with r²SCAN's electrons and harmonic phonons from displaced atoms in a supercell, and a learned potential's thermal expansion", "program": "VASP 6.6.1, with our DFT code for the Born charges, the electronic permittivity and the expansion's effect on the gap; UPET 0.3.1 for the learned potentials; phonopy 4.13.0 to test the phonons; and our own scripts for the force constants, the longest polar waves, Fröhlich's estimate and the expansion", "known_error": "In our tests on tetrahedral group IV, III–V and II–VI semiconductors, 12 slopes near 300 K were typically 12% off measurement, mostly too gentle, and 15 zero-point shifts 40% off (most against the values in Miglio et al., arXiv:2011.12765), mostly too large in size, but other crystals may err far more: in LiH the method missed nearly all of the gap's measured fall from 0 to 300 K."}, "notes": ["Each shift, and each change of the cell, is from the static crystal, whose atoms are at rest. A band edge's shift is positive upward in energy. The edges' wave vectors are the ground state's, and a real or warm crystal may order its valleys otherwise. Excitons, spin–orbit coupling and the phonons' anharmonicity are left out.", "The thermal expansion is by the quasi-harmonic approximation to first order, in the learned potential PET-OMAD, on a structure that the potential relaxed and DFT didn't. Its strains are put on the cell that is given, and DFT gives their effect on the gap.", "Such potentials' expansions are typically 10 to 20% off measurement, and sometimes far more, and they often err on which axis expands more.", "The phonons were calculated in one supercell, of 64 atoms and with one wave vector for its electrons, and interpolated to a mesh of 12×12×12, with a correction for longer polar waves.", "A broadening of the levels by 20 meV leaves the polar phonons' part of the slope unsure by about 20%, and usually too steep.", "The interpolation has the atoms' dipoles but not their quadrupoles, which overstates the piezoelectric coupling to sound, and can steepen the gap's fall by a few hundredths of a meV/K.", "Fröhlich's binding, αħω, is what the field of the polar phonons alone would give a carrier at its band edge, and is only for comparison. Its mass is the square of the mean of √m over directions and over the edge's bands, a polar phonon's energy from the edge.", "The gap at 300 K is the ground state's gap plus the shift, so it has that gap's error.", "The remaining notes are on the crystal's structure and ground state.", "The gap of an oxide of Zn, Cd, In or tetravalent Sn in r²SCAN is often half the real one."], "caution": "Some of these results are doubtful; see the notes after them.", "structure": {"cell": {"a": 10.398, "b": 6.478, "c": 7.649, "beta": 132.82}, "sites": [["Mg", "2a", 0, 0, 0], ["Zn", "2a", 0.0854, 0, 0.6678], ["Zn", "2a", 0.5023, 0, 0.0019], ["Zn", "2a", 0.5832, 0, 0.6656], ["Zn", "4b", 0.2499, 0.2514, 0.4994], ["Zn", "4b", 0.3349, 0.2482, 0.167], ["O", "2a", 0.1894, 0, 0.9999], ["O", "2a", 0.2754, 0, 0.6672], ["O", "2a", 0.6926, 0, 0.0006], ["O", "2a", 0.775, 0, 0.6682], ["O", "4b", 0.0245, 0.2493, 0.166], ["O", "4b", 0.441, 0.2505, 0.5001]], "relaxed_in": "r²SCAN", "starting_structure": "an ordered model of a disordered alloy, made by putting other elements into a structure from the Materials Project or the Crystallography Open Database and relaxing it with the learned potential PET-OMat"}, "values": {"slope_at_300_K_meV_per_K": -0.37, "zero_point_shift_meV": -262, "shift_at_300_K_meV": -318, "change_from_0_to_300_K_meV": -56, "band_gap_at_300_K_in_r²SCAN_eV": 1.23, "by_vibrations_at_a_fixed_lattice": {"slope_at_300_K_meV_per_K": -0.34, "zero_point_shift_meV": -248, "shift_at_300_K_meV": -301}, "by_thermal_expansion": {"slope_at_300_K_meV_per_K": -0.02, "zero_point_shift_meV": -14, "shift_at_300_K_meV": -16}, "valence_edge_at_a_fixed_lattice": {"slope_at_300_K_meV_per_K": 0.18, "zero_point_shift_meV": 158, "shift_at_300_K_meV": 185}, "conduction_edge_at_a_fixed_lattice": {"slope_at_300_K_meV_per_K": -0.16, "zero_point_shift_meV": -90, "shift_at_300_K_meV": -116}, "frohlich_coupling": {"hole": 2.3, "electron": 0.83}, "frohlich_binding_meV": {"hole": 166, "electron": 60}, "frohlich_mass_m_e": {"hole": 1.7, "electron": 0.23}, "mean_electronic_permittivity": 4.1, "mean_static_permittivity": 8.3, "mean_polar_phonon_meV": 72, "mean_phonon_meV": 41, "rms_displacement_along_one_axis_pm": {"O": {"0 K": 5.4, "300 K": 8.1}, "Mg": {"0 K": 5.0, "300 K": 7.9}, "Zn": {"0 K": 4.2, "300 K": 8.4}}, "volume_change_in_a_learned_potential_percent": {"0 K": 0.75, "300 K": 0.81}, "axes_change_at_300_K_in_a_learned_potential_percent": {"a": 0.29, "b": 0.23, "c": 0.22}}, "ground_state": {"method": "r²SCAN", "program": "our DFT code", "energy_above_hull_meV_per_atom": 12, "band_gap_eV": 1.54, "magnetic_order": "none"}, "notes_on_the_results": {"notes": ["A second learned potential, PET-MAD, gives its own expansion, likewise of a structure that it relaxed, which moves the gap by −13 meV at 0 K and −14 meV at 300 K, with a slope of −0.020 meV/K.", "Halving that mesh moves the shifts at 0 and 300 K by 27 and 14 meV, and the slope by 0.07 meV/K, so they are rough.", "In VASP's runs for the vibrations, the gap between the wave vectors of the ground state's edges is 1.54 eV before any shift."]}, "run_times": {"this_property": ["Our DFT code, r²SCAN single point, 2 runs (16 atoms): 17 s (96 k-points) and 27 s (192 k-points) on 4 vCPUs (AMD EPYC).", "Our DFT code, r²SCAN single point, 6 runs (16 atoms, 192 k-points): 7 to 12 s each on 16 vCPUs (AMD EPYC), summing to 61 s.", "Our DFT code, r²SCAN DFPT permittivity and Born charges with their ground state (16 atoms, 96 k-points, 336-point k-mesh for the density and further k-points of its own for the field's response): 5.1 min on 4 vCPUs (AMD EPYC).", "The learned potential PET-OMAD, relaxation, and quasi-harmonic phonons in supercells (16-atom unit cell): 89 s on 16 vCPUs (AMD EPYC).", "Our DFT code, r²SCAN single point with band energies, 7 runs (16 atoms, 45 k-points, bands at 59 k-points): 13 to 25 s each on 4 vCPUs, summing to 2.5 min.", "The learned potential PET-MAD, relaxation, and quasi-harmonic phonons in supercells (16-atom unit cell): 2.0 min on 16 vCPUs (AMD EPYC)."]}}